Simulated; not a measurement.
{"formula": "Na2NpMoO6", "space_group": "P2_1/c", "property": "relaxed structure and formation energy", "method": {"name": "r²SCAN", "program": "dft", "known_error": "On compounds of Pa to Cm in our tests, with or without rVV10, it missed over 50 measured formation enthalpies by 0.07 to 0.08 eV per atom and 147 volumes by 2.2% on average."}, "notes": ["A learned potential took the relaxation's first steps, and DFT finished it. No distortion of lower symmetry was looked for, except any that an order of spins or orbitals brings, so the crystal may be unstable against one.", "The values with spin–orbit coupling rest on a further run, with no atom moved and the spins started along c. All the others leave it out. With Pa to Cm we haven't tested the coupling's effect on the formation energy against measurement, and it can differ much between functionals and between programs.", "The hull is built from a list of measured and predicted phases of these elements, in the same method. Most of those were relaxed by a learned potential and then loosely by DFT, which in a few left the potential's cell as it was.", "In our tests the cohesive energies of 22 transition metals missed by 0.4 eV per atom on average, and a compound carries its elements' errors in proportion.", "In our tests the cohesive energies of Th to Cm missed by up to 1 eV per atom.", "A label such as O1 counts that element's sites, in the structure's order.", "The formation energy is relative to bcc Na, α-Np, bcc Mo and O₂ molecules.", "Our list of phases has no other structure of this formula, so none was compared.", "A partly filled 5f shell has several states in r²SCAN, and a calculation can end in one that is up to 0.1 eV per atom above the lowest, with another gap and another ranking of the magnetic orders.", "The moments on neptunium are the spins alone, without the orbital moment, which opposes the spin and is usually as large or larger. The real moments on neptunium, and their order, may be quite different, or they may vanish.", "Neptunium has no stable isotope, so this crystal is radioactive.", "Its gap is called direct or indirect in the zone of the magnetic cell, which is twice as large as the crystal's primitive cell and folds its bands. r²SCAN puts the filled 5f levels of neptunium too high and the empty ones too low, so the real gap may be much wider than r²SCAN's, as it was by 1.5 to 2 eV in our tests of three dioxides.", "With spin–orbit coupling a gap in r²SCAN is usually too narrow, so it needn't be nearer the real one than the gap without.", "r²SCAN can choose the wrong magnetic order, or give one to a crystal that really has none."], "caution": "Some of these results are doubtful; see the notes after them.", "values": {"formation_energy_eV_per_atom": -2.536, "energy_above_hull_meV_per_atom": 138, "cohesive_energy_eV_per_atom": 5.46, "band_gap_eV": 0.56, "gap_is_direct": true, "least_direct_gap_eV": 0.56, "density_g_per_cm3": 6.2, "volume_Å3_per_atom": 12.72, "magnetic_order": "antiferromagnetic", "kind_of_order_is_decided_in_this_method": true, "net_moment_μB_per_formula_unit": 0.0, "formation_energy_with_spin_orbit_eV_per_atom": -2.542, "band_gap_with_spin_orbit_eV": 0.44, "dimensions_of_bonding": 3, "is_polar": false, "nearest_neighbours_Å": {"Mo–O": 1.92, "Np–O": 2.2, "Na–O": 2.37}, "neighbours": {"Na": "8 O at 2.37 to 2.83 Å [2 more O at 3.27 to 3.29 Å]", "Np": "6 O (4 at 2.20 and 2 at 2.21 Å) [NpO₆ octahedron]", "Mo": "6 O (2 at 1.92 and 4 at 1.93 Å) [MoO₆ octahedron]", "O1": "1 Mo at 1.92 Å, 1 Np at 2.20 Å and 3 Na (1 at 2.39, 1 at 2.73 and 1 at 2.81 Å)", "O2": "1 Mo at 1.93 Å, 1 Np at 2.21 Å and 3 Na (1 at 2.40, 1 at 2.70 and 1 at 2.83 Å)", "O3": "1 Mo at 1.93 Å, 1 Np at 2.20 Å and 2 Na at 2.37 and 2.54 Å"}, "shortest_distances_of_other_pairs_Å": {"Na–Np": 3.3, "Na–Mo": 3.31, "Na–Na": 3.92, "Np–Mo": 3.99}, "lowest_mixture_of_other_formulas": [{"formula": "Na2MoO4", "space_group": "Fd-3m", "share_of_atoms": 0.7, "formation_energy_eV_per_atom": -2.239, "structure_is_from": "the Materials Project"}, {"formula": "NpO2", "space_group": "Fm-3m", "share_of_atoms": 0.3, "formation_energy_eV_per_atom": -3.689, "structure_is_from": "the Materials Project"}], "energy_above_that_mixture_meV_per_atom": 138}, "structure": {"cell": {"a": 5.575, "b": 5.713, "c": 9.765, "beta": 125.12}, "sites": [["Na", "4e", 0.2397, 0.039, 0.7491], ["Np", "2a", 0, 0, 0], ["Mo", "2d", 0.5, 0, 0.5], ["O", "4e", 0.1757, 0.1881, 0.455], ["O", "4e", 0.2663, 0.7225, 0.4496], ["O", "4e", 0.359, 0.0282, 0.2683]], "relaxed_in": "r²SCAN", "before_relaxation": {"source": "a calculated one from the Alexandria database", "space_group": "P2_1/c", "cell": {"a": 5.662, "b": 5.729, "c": 9.828, "beta": 124.94}, "sites": [["Na", "4e", 0.2447, 0.0293, 0.7502], ["Np", "2a", 0, 0, 0], ["Mo", "2d", 0.5, 0, 0.5], ["O", "4e", 0.1585, 0.2126, 0.4574], ["O", "4e", 0.2583, 0.7131, 0.4585], ["O", "4e", 0.335, 0.0214, 0.2548]]}}, "notes_on_the_results": {"notes": ["Through its 8 O, Na shares faces with 1 Np and 1 Mo, edges with 4 Na, 2 Np and 2 Mo, and corners with 6 Na, 1 Np and 1 Mo. Through its 6 O, Np shares faces with 2 Na, edges with 4 Na, and corners with 2 Na and 6 Mo. Through its 6 O, Mo shares faces with 2 Na, edges with 4 Na, and corners with 2 Na and 6 Np.", "Spin–orbit coupling changes the gap by at most a third, and on average narrows the direct gaps by under a third of the least one, so the bands are taken not to be inverted by it. Its band edges weren't searched for again with spin–orbit coupling, so its gap with that may be too wide."]}, "run_times": {"relaxation_and_ground_state": ["The learned potential PET-OMat, first guess at the structure, which DFT may not use (20 atoms): 9 s on 4 vCPUs (AMD EPYC).", "r²SCAN single point, 2 runs (20 atoms): 29 s (72 k-points, light settings) and 85 s (36 k-points, spin-polarised) on 4 vCPUs (Intel Xeon).", "r²SCAN single point, 17 runs: from 52 s (20 atoms, 72 k-points, spin-polarised, light settings) to 7.8 min (40 atoms, 80 k-points, spin-polarised) on 16 vCPUs, summing to 53 min.", "r²SCAN relaxation, 3 runs (20 atoms): from 45 s (150 k-points, 3 steps) to 10 min (150 k-points, spin-polarised, 12 steps) on 16 vCPUs (Intel Xeon), summing to 12 min.", "r²SCAN single point with band energies, 4 runs (40 atoms, spin-polarised): from 1.9 min (32 k-points, bands at 11 k-points) to 5.4 min (80 k-points, bands at 108 k-points) on 16 vCPUs (Intel Xeon), summing to 14 min.", "r²SCAN+SOC single point with band energies (40 atoms, 32 k-points, bands at 11 k-points): 21 min on 16 vCPUs (Intel Xeon).", "Together these used 27 vCPU-hours."]}}